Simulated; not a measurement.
{"formula": "Rb2Hg2PdCl8", "space_group": "C2/m", "property": "lattice thermal conductivity", "of": {"temperature_K": 600}, "method": {"name": "the phonons' Boltzmann equation with three-phonon, four-phonon and isotope scattering, and wave-like tunnelling between branches, on forces from r²SCAN+rVV10", "program": "The DFT code, phono3py 4.13 and FourPhonon 1.3, with our own scripts for the force constants", "known_error": "In our tests near 300 K, some in PBEsol, crystals that were too anharmonic for this method or had imaginary modes came out at 0.3 to 4 times the measured value."}, "notes": ["An element's sites are numbered in the order in which the structure lists them.", "Wavevectors q are in the reciprocal axes of the conventional cell.", "The values leave out spin–orbit coupling.", "The remaining notes are on the crystal's structure and ground state.", "In our tests on compounds of Rh, Ir, Pd, Pt or Au with oxygen or a halogen, the gap in r²SCAN+rVV10 was typically 30 to 50% narrower than HSE06's, which may itself be too wide."], "caution": "Some of these results are doubtful; see the notes after them.", "values": {"conductivity_W_per_m_K": null}, "structure": {"cell": {"a": 11.426, "b": 6.698, "c": 9.665, "beta": 109.36}, "sites": [["Rb", "4i", 0.3969, 0, 0.172], ["Hg", "4i", 0.1335, 0, 0.4015], ["Pd", "2a", 0, 0, 0], ["Cl", "4i", 0.0844, 0, 0.6937], ["Cl", "4i", 0.3503, 0, 0.5051], ["Cl", "8j", 0.1341, 0.2412, 0.1361]], "relaxed_in": "r²SCAN+rVV10", "starting_structure": "a calculated one from the Materials Project"}, "ground_state": {"method": "r²SCAN+rVV10", "program": "dft", "energy_above_hull_meV_per_atom": 0, "magnetic_order": "none"}, "notes_on_the_results": {"notes": ["The conductivity isn't settled, since in displacements as large as thermal motion's at 600 K the cubic forces are 34.0% of the harmonic ones, and we trust force constants of the lattice at rest only up to 30%. The fitted force constants give no imaginary phonon.", "Its phonons' widths are on average 31.1% of their frequencies, counting none as over 100%, where we trust this perturbation theory only up to 8%. Without four-phonon scattering, whose calculated rates are unsure once they are so high, the mean width would be 12.1%. The solution itself came to 0.24 W/(m K), as a mean over directions. That and the figures below may be far off, and count as no values. In our tests, crystals that were too anharmonic mostly came out at 0.4 to 0.9 times their measured conductivities, but CuI at 4 times. The force constants were fitted to the forces in 108 randomly displaced supercells, with Born charges found by perturbation theory with r²SCAN.", "By direction, the solution came to 0.29 W/(m K) along a, 0.20 along b and 0.19 along c, and its principal values are 0.19, 0.20 and 0.32. The lowest lies 9° from c.", "The heat capacity is 1.52 MJ/(m³ K). In displacements as large as classical thermal motion's, the cubic forces are 34% of the harmonic ones. The strongest bonds set that figure, which says little of a loosely held atom. Over all the modes, most of which carry little heat, the phonons' widths are on average 31.1% of their frequencies, and would be 12.1% without four-phonon scattering. Four-phonon collisions make 48% of the scattering of those that carry the heat.", "Half of the heat is carried by phonons below 25 cm⁻¹, and nine tenths below 125, in a spectrum that reaches 345 and whose widest gap runs from 203 to 271. Half is carried by free paths of over 1.2 nm, in modes that hold 0.83% of the heat capacity. Half is carried by phonons that are faster than 1.2 km/s, and half by those that live longer than 1.1 ps. These medians follow whichever modes still carry the heat, so more scattering can raise them.", "By frequency, in steps of 20 cm⁻¹ from zero, the shares of the heat are 44, 22, 8, 6, 4, 5, 2, 1, 1 and 2%, with 5% above 200. By branch, counted from the lowest at each wavevector, the first 6 carry 11, 30, 16, 8, 2 and 2%, and the other 33 together 31%.", "These are the 8 modes with the largest shares of the heat on this mesh of 630 wavevectors, each with its number of equivalent wavevectors, its frequency, speed and lifetime, and their joint share: branch 2 at q = (0, 0, 1/7), ×2, 8 cm⁻¹, 1.6 km/s, 24 ps, 5.6%; branch 3 at q = (1/5, 0, −1/7), ×2, 18 cm⁻¹, 2.7 km/s, 6.3 ps, 5.1%; branch 3 at q = (0, 0, 1/7), ×2, 13 cm⁻¹, 2.4 km/s, 7.7 ps, 4.1%; branch 1 at q = (1/5, 0, 0), ×2, 8 cm⁻¹, 1.3 km/s, 19 ps, 3.7%; branch 2 at q = (0, 1/9, 0), ×2, 8 cm⁻¹, 1.4 km/s, 15 ps, 2.9%; branch 2 at q = (1/5, 0, −1/7), ×2, 11 cm⁻¹, 1.6 km/s, 8.9 ps, 2.6%; branch 2 at q = (1/5, 0, 0), ×2, 8 cm⁻¹, 1.3 km/s, 9.1 ps, 1.8%; branch 2 at q = (0, 1/9, 1/7), ×4, 11 cm⁻¹, 1.4 km/s, 4.2 ps, 1.5%. The modes nearest Γ also stand for the longer waves that the mesh misses, so their shares, and those of the lowest frequencies, depend on the mesh. The four-phonon rates are sampled at random, so the lifetime and share of a mode that is scattered mostly that way can be far off.", "It would be 45% higher without four-phonon scattering, the same with one isotope of each element, and the same by relaxation times, which treat every collision as resisting the flow. Tunnelling between modes gives 73% of it, or 0.17 W/(m K), which is left out of the shares of the heat above. Our own correction for the longest sound waves, which phono3py's mesh samples poorly, gives 4% of the conductivity. In grains of 100 nm, whose walls scatter every phonon, it is 0.23 W/(m K), or 96% as much. That includes 0.17 W/(m K) of tunnelling, which was calculated again with the walls' scattering added to the modes' widths. Of the heat in those grains, tunnelling aside, half is carried below 29 cm⁻¹ and nine tenths below 133, and the lowest three branches carry 53%. With tunnelling, the conductivity within such a grain is 0.29 W/(m K) along a, 0.20 along b and 0.19 along c. Tunnelling isn't calculated again for the mean values without four-phonon scattering and with one isotope of each element, but is held at 0.17 W/(m K).", "By the fitted force constants, the lowest optical mode at Γ is 25 cm⁻¹, moving the atoms mostly along b, with 87% of its kinetic energy on Hg and 13% on Cl; and the lowest mode of the waves that double the cell, at q = (0, 0, 1/2), is 15 cm⁻¹, moving the atoms mostly along b, with 50% of its kinetic energy on Hg, 22% on Cl (13% on Cl3) and 18% on Rb. Under 40 cm⁻¹ the fit can be off by tens of cm⁻¹, and can hide a weak instability. A mode can be low because its atoms are heavy, so these shares needn't show which atom is held most loosely.", "At 600 K its phonons are strongly damped. Heat then also shifts their frequencies, which is left out, and can change the value by a third or more.", "A separate calculation of its harmonic spectrum, by frozen waves, found no imaginary mode at its own wavevectors."]}, "run_times": {"this_property": ["Drawing of randomly displaced supercells: 2 s on 4 vCPUs (AMD EPYC).", "r²SCAN+rVV10 single point, 112 runs: from 8 s (39 atoms, 2×2×2 k-mesh) to 32 s (65 atoms, 12 k-points) on 16 vCPUs (AMD EPYC), summing to 29 min.", "r²SCAN DFPT permittivity and Born charges with their ground state (13 atoms, 48 k-points, further k-points of its own for the field's response): 20 s on 16 vCPUs (AMD EPYC).", "phono3py and FourPhonon, phonon Boltzmann transport with three-phonon scattering and randomly sampled four-phonon processes, after a fit of force constants to given forces (13 atoms, 630 three-phonon q-points): 6.2 min on 16 vCPUs (AMD EPYC).", "Together these used 9.5 vCPU-hours."]}}